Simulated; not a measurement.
{"formula": "CsNaF3", "space_group": "C2/m", "property": "spin–orbit splittings at the band edges", "method": {"name": "r²SCAN with spin–orbit coupling", "program": "dft", "known_error": "In our tests on 11 semiconductors with no atom heavier than tellurium, r²SCAN's split-off energies were typically 5% under the measured ones (in Carrier and Wei, arXiv:cond-mat/0403409), while its gaps are usually too narrow, and its spin splittings have had only one test against measurement (Sakano et al., arXiv:1205.3005)."}, "notes": ["The bands, and so the gap, were made self-consistent with spin–orbit coupling, with no atom moved.", "The crystal has an inversion, which with time reversal keeps every level twofold, so no band's spins are split.", "Coordinates of k are in the reciprocal axes of the conventional cell.", "The remaining notes are on the crystal's structure and ground state.", "DFT overbinds the F₃⁻ ion. In our test of the free ion, F⁻ and F₂ bind by 1.03 eV in CCSD(T), but by 1.76 in r²SCAN and 1.24 in HSE06. So a crystal that holds it can seem more stable than it is, by about that difference for each ion. In our tests on three salts of Br₃⁻ and I₃⁻, which are measured from the solid halogens, r²SCAN and HSE06 differed by under 0.1 eV, against 0.6 to 0.7 for those of F₃⁻."], "caution": "The crystal's structure or ground state is in some doubt; see the notes after the results.", "structure": {"cell": {"a": 12.49, "b": 4.569, "c": 7.278, "beta": 110.96}, "sites": [["Cs", "4i", 0.4078, 0, 0.223], ["Na", "4i", 0.1549, 0, 0.4124], ["F", "2a", 0, 0, 0], ["F", "2c", 0, 0, 0.5], ["F", "4i", 0.1478, 0, 0.0857], ["F", "4i", 0.3422, 0, 0.577]], "relaxed_in": "r²SCAN", "starting_structure": "a calculated one from the Alexandria database"}, "values": {"r²SCAN_gap_without_the_coupling_eV": 1.07, "r²SCAN_gap_with_the_coupling_eV": 1.06, "valence_top_at": "Γ", "conduction_bottom_at": "zone-boundary point k = (1, 0, −0.5)", "valence_spin_splitting_meV": 0, "valence_spin_splitting_coefficient_α_eV_Å": 0, "conduction_spin_splitting_meV": 0, "conduction_spin_splitting_coefficient_α_eV_Å": 0}, "ground_state": {"method": "r²SCAN", "program": "dft", "energy_above_hull_meV_per_atom": 74, "magnetic_order": "none"}, "notes_on_the_results": {"notes": ["Without the coupling, neither edge is a threefold level that lies clear of the other bands, so no split-off energy is given.", "The remaining notes are on the crystal's structure and ground state.", "Learned potentials relaxed some other structures of this formula and put them higher, and DFT didn't calculate them, so one may still be lower.", "At its size, the gap in r²SCAN is typically 20 to 40% too narrow, by our tests, and can be under half the real one."]}, "run_times": {"this_property": ["r²SCAN+SOC single point with band energies (10 atoms, 50 k-points, with a search for the band edges over many further k-points): 11 s on 16 vCPUs (Intel Xeon)."]}}